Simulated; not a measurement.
{"fragment": "CH3CH2CH2CH3", "formula": "C4H10", "face": "ZrSi₂(021)", "about": "Part of a network of reactions for the thermal atomic layer deposition of ZrSi2 on itself. The slab was cut from the crystal at rev-vdW-DF2's lattice (a = 3.698, b = 14.789, c = 3.674 Å), and is 8.9 Å thick, with its lowest 56% of atoms held and Si outermost. In rev-vdW-DF2 it had the lowest surface energy, by only 2.8%, of 36 endings of 9 low-index faces that aren't polar, each in its smallest cell, at chemical potentials midway between those of the film's equilibria with its two neighbouring solids. In rev-vdW-DF2's tests of this slab with Cl, CO and an adatom, a finer k-mesh than the energies' moved an energy of adsorption by up to 0.02 eV (1.3%), a wider cell (where the site was the same) by 0.03 eV (2.3%), and more held layers by 0.10 eV (7.1%), where the percentages are of those energies' mean size. By rev-vdW-DF2's static energies this ending would take up more Si even at the film's Si-poor limit, so a lone fragment here binds to a face that would probably be partly covered.", "method": "Plane-wave PAW DFT. rev-vdW-DF2 made the structures and vibrations, from starts that learned potentials proposed, and r²SCAN+rVV10, optB88-vdW and RPBE are single points on those structures. optB88-vdW is close kin to rev-vdW-DF2, so their agreement shows little, and RPBE has no dispersion, so it binds large fragments too weakly. A star marks what is adsorbed. Each fragment is alone in its cell on a clean face, where a film that grows is crowded and rough. Energies are electronic, with no zero-point energy unless they say so. The slab is Zr18Si36, with its lowest 30 atoms held, in a cell of 0.92 nm² by 27.5 Å, with a dipole correction. Its k-mesh is 2×2 shifted for structures and 3×3 for energies, which are extrapolated from a Gaussian smearing of 0.2 eV. Each energy had a search for lower electronic states. rev-vdW-DF2's also tested for a magnet, and the other methods have spin only where it found one. Free molecules and solids were relaxed in rev-vdW-DF2 too, in cells and meshes of their own, and each method has one cutoff for them and the slab. Atoms count as bonded within 1.22 times the sum of their covalent radii plus 0.1 Å, and hollows of different stacking aren't told apart. Wavenumbers are with the slab held still, so by the reduced mass the stretch of a bond to one of its atoms is too low, by up to about half where that atom is much the lighter.", "search": "The learned potential PET-MAD relaxed 112 starts, which were made by docking it at random sites. It then tried 64 changes to the lowest. Another learned potential relaxed 144 more starts. DFT relaxed 5 of the proposed structures.", "known_errors": ["Against 9 binding energies of H, O and small molecules on Ru, Rh and Ir, derived from measurements, the mean absolute error was 0.33 eV (29% of the mean size) in rev-vdW-DF2, 0.49 (43%) in r²SCAN+rVV10, 0.33 (29%) in optB88-vdW and 0.29 (25%) in RPBE. In rev-vdW-DF2, all of them were too strong. RPBE's error is mostly that of NH₃ and two alkanes, which it binds too weakly or not at all. In rev-vdW-DF2, 7 differences between them of over 0.2 eV (0.61 on average) were 25% off, and 100% had the right sign. So rev-vdW-DF2 missed our pass mark (0.2 eV and 25%, with differences under 50% off and 85% right in sign). Trends between faces are barely tested. No measured case had a halogen, a precursor or a large ligand, or was on Mo or a compound.", "A random 75 early fragments were searched again, about three times as hard and from another seed. In rev-vdW-DF2 that found a state over 0.1 eV lower (3% of a mean formation energy) in 6 of them, by at most 0.8 eV. The larger ones among them had had about 50 to 65 starts on PET-MAD, where later ones have 112."], "adsorption_energy_eV": {"reaction": "CH3CH2CH2CH3(g) → CH3CH2CH2CH3*", "rev-vdW-DF2": -0.36, "r²SCAN+rVV10": -0.36, "optB88-vdW": -0.46, "RPBE": 0.19, "range": "0.65 eV, 190% of their mean size (0.10 eV without RPBE)", "signs": "differ, but only by RPBE's"}, "formation_energy_eV": {"reaction": "4 CH4(g) → CH3CH2CH2CH3* + 3 H2(g)", "rev-vdW-DF2": 1.59, "r²SCAN+rVV10": 1.85, "optB88-vdW": 1.5, "RPBE": 2.58, "range": "1.08 eV, 57% of their mean size (0.35 eV without RPBE)", "signs": "agree"}, "desorption": {"about": "Whole, by detailed balance with an ideal gas, assuming that every collision sticks with no barrier, on 15 sites a nm². It may react sooner. The adsorbate's atoms vibrate harmonically on a rigid slab, with imaginary modes and those under 50 cm⁻¹ raised to that, which understates the entropy of what is loosely bound.", "°C": [200, 300, 400], "rev-vdW-DF2_zero_point_change_on_adsorbing_eV": 0.0, "free_energy_of_adsorption_at_10_Pa_eV": {"rev-vdW-DF2": [0.75, 0.97, 1.18], "r²SCAN+rVV10": [0.75, 0.97, 1.18], "optB88-vdW": [0.65, 0.87, 1.09]}, "log10_rate_constant_per_s": {"rev-vdW-DF2": [12.0, 12.5, 12.8], "r²SCAN+rVV10": [12.0, 12.5, 12.8], "optB88-vdW": [11.0, 11.7, 12.1], "range": [1.0, 0.8, 0.7]}, "unbound_at_this_structure_or_too_weakly_bound_for_a_rate_in": ["RPBE"]}, "in_rev-vdW-DF2": {"bonded": "no bond to the slab", "bonds_to_the_slab_Å": "none, and the nearest contact is 2.98 Å", "own_bonds_Å": {"C1–C5": 1.53, "C5–C8": 1.53, "C8–C11": 1.53}, "bader_charge_e": -0.07, "bader_charges_e": {"C1": 0.02, "C5": 0.05, "C8": 0.06, "C11": 0.02}, "work_function_eV": {"clean": 4.95, "with_it": 4.8}, "largest_move_of_a_slab_atom_Å": 0.03, "wavenumbers_cm-1": "16i 29 34 54 62 95 143 224 254 262 420 702 779 823 927 949 1000 1047 1134 1159 1241 1277 1283 1341 1356 1356 1422 1429 1434 1441 1446 1452 2888 2896 2908 2916 2924 2940 2971 2978 2994 2996", "poses_and_their_eV_above_it_on_the_structures_mesh": [["no bond to the slab", 0.0], ["no bond to the slab", 0.02]], "structure_Å": "C1 0.00 0.00 3.14; H2 -1.08 0.15 3.01; H3 0.52 0.59 2.37; H4 0.28 0.43 4.12; C5 0.38 -1.47 3.06; H6 -0.18 -2.06 3.81; H7 0.07 -1.88 2.07; C8 1.88 -1.72 3.24; H9 2.43 -1.11 2.49; H10 2.20 -1.34 4.22; C11 2.27 -3.19 3.09; H12 1.99 -3.57 2.09; H13 1.75 -3.81 3.83; H14 3.35 -3.34 3.22"}, "run_times": ["a search for a fragment's poses with the learned potential PET-MAD (68 atoms): 551 s on 16 vCPUs (Intel Xeon).", "relaxations with a learned potential, and not DFT (68 atoms): 27 s on one shared H100.", "rev-vdW-DF2 relaxation of a slab, 6 runs (54 to 68 atoms): 18 to 250 s each on 16 vCPUs (AMD EPYC, Intel Xeon).", "rev-vdW-DF2 single point on a slab, with a search for lower electronic states, 3 runs (54 to 68 atoms): 10 to 330 s each on 16 vCPUs (AMD EPYC, Intel Xeon).", "r²SCAN+rVV10 single point on a slab, with a search for lower electronic states, 2 runs (54 to 68 atoms): 152 to 227 s each on 16 vCPUs (Intel Xeon).", "optB88-vdW single point on a slab, with a search for lower electronic states, 2 runs (54 to 68 atoms): 71 to 75 s each on 16 vCPUs (Intel Xeon).", "RPBE single point on a slab, with a search for lower electronic states, 2 runs (54 to 68 atoms): 41 to 42 s each on 16 vCPUs (Intel Xeon).", "rev-vdW-DF2 force constants of an adsorbate by finite differences in the DFT code, 3 runs (68 atoms): 250 to 412 s each on 16 vCPUs (AMD EPYC, Intel Xeon)."]}